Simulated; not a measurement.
{"material": "Fd-3m YNi₂(100) on Pnma PtSi(100)", "family": "joints between two conductors", "design": {"substrate": "PtSi", "film": "YNi2", "fit": 1}, "method": "One abrupt interface between two stoichiometric slabs in vacuum, at 0 K, with the film strained to the substrate. Indices are on the axes of each space group's standard setting. Each crystal was relaxed beforehand in r²SCAN+rVV10 in VASP. The learned potential PET-MAD ranked its faces and endings, and with D3 chose the arrangement, and but for magnetic metals and some other magnets set the film's thinning and inner displacements and each slab's far face, which DFT holds as they are. r²SCAN+rVV10 in our DFT code (PAW, 480 eV, dipole correction) relaxed up to 6 Å on each side of the interface, and the same atoms of each slab alone, for up to three pairs of endings. The values are those of the pair with the highest work of separation less the cost of its two cuts, which is the potential's less what the bare slabs gain in DFT.", "check_against_measurements": {"summary": "The works were compared with published values for 30 pairs. The 6 pairs of solid elements, whose values rest on estimated surface energies, were 0.27 J/m² off (root mean square), but the 24 of a metal on a carbide, nitride or boride, mostly measured as liquid drops and then raised by 28% (the median by which the solid metals' calculated surface energies exceed their liquids' measured surface tensions), were 1.3 J/m² too high on average, and their differences hardly beat predicting none (1.15 against 1.26 J/m²). The work functions of 41 faces, nearly all of elements, were 0.31 eV off, and 0.11 eV too low on average. Works between other compounds, and the distance, are unchecked. About a fifth of the library was added after this comparison: most of its magnets, ordered alloys and semimetals, every crystal of over 24 atoms, and those with Pr, Nd or a noble gas.", "properties": {"work of separation": {"bar": "missed, with an error in a change of 1.18 J/m², against a bar of 0.45 and 1.44 for predicting no change", "least_change_taken_as_resolved": "1.45 J/m²"}, "contact potential": {"bar": "missed, with an error in a change of 0.41 eV, against a bar of 0.30 and 0.82 for predicting no change", "least_change_taken_as_resolved": "0.45 eV"}}}, "warnings": ["Nothing tests how far the two crystals would react in time, or whether this interface could be grown. Other faces, endings or oxygen contents can give very different values."], "caution": "Some of these results are doubtful; see the notes after them.", "substrate": {"formula": "PtSi", "space_group": "Pnma", "lattice_lengths_A": [5.611, 3.606, 5.932], "face": "(100)", "cells_in_the_ending": 1, "outer_planes_before_relaxing": "Si, Pt₂ at 1.0 Å, Si at 2.0 Å, Si at 2.8 Å", "on_the_relaxed_bare_face": "each element's outermost atom lies at a depth of 0.0 Å for Si and 0.8 Å for Pt", "bare_work_function_eV": 5.09}, "film": {"formula": "YNi2", "space_group": "Fd-3m", "lattice_lengths_A": [7.101, 7.101, 7.101], "face": "(100)", "cells_in_the_ending": 1, "outer_planes_before_relaxing": "Ni₂, Y at 0.9 Å, Ni₂ at 1.8 Å, Y at 2.7 Å", "on_the_relaxed_bare_face": "each element's outermost atom lies at a depth of 0.0 Å for Ni and 0.3 Å for Y", "note": "The lattice lengths are the unstrained crystal's, and the bare levels the strained film's.", "bare_work_function_eV": 3.98}, "fit": "5 cells of YNi₂(100) on 6 of PtSi(100), with [001] along [010], in 128.3 Å² and 225 atoms; the film is strained by +1.6% and +0.2% in the plane and −0.8% along its normal", "values": {"work_of_separation_J_per_m2": 3.91, "shortest_distance_across_A": 2.15, "contact_potential_eV": -1.12}, "standard_errors": {"work_of_separation_J_per_m2": 0.04, "contact_potential_eV": 0.54, "shortest_distance_across_A": 0.02}, "definitions": {"work_of_separation_J_per_m2": "The energy to part the interface into two relaxed slabs, with the film still strained.", "shortest_distance_across_A": "The shortest distance between an atom of the substrate and one of the film.", "contact_potential_eV": "The film's work function less the substrate's, on the bare faces that join.", "standard_errors": "Rough allowances for tied endings, a field in a slab, charge in r²SCAN's bands or a semimetal's gap on the k-mesh. They aren't statistical, and leave out the method's own error."}, "search": ["the learned potential PET-MAD, with D3's dispersion, relaxed 32 placings of 2 pairs of endings, and has a work of separation of 4.01 J/m² for this one", "PtSi ends, before relaxing and in one cell of its face, in Si, Pt₂ at 1.0 Å, Si at 2.0 Å, Si at 2.8 Å", "YNi₂ ends, before relaxing and in one cell of its face, in Ni₂, Y at 0.9 Å, Ni₂ at 1.8 Å, Y at 2.7 Å"], "other_endings": ["in the same DFT with YNi₂ ending in Y, Ni₂ at 0.9 Å, Y at 1.8 Å, Ni₂ at 2.7 Å, which ranks 0.04 J/m² behind: contact potential −2.19 eV and work of separation 3.84 J/m², with a bare work function of 2.90 eV for YNi₂ and Ni–Si nearest across (its joined cell's furthest atom, of Si, moved 3.06 Å; less sure, for a rearranged joined cell, a rearranged bare slab and the start of a reaction or of mixing)", "another pair of endings ties with the first, in this ranking or in the potential's alone, so its values could have come first"], "bonding": "shortest distance across 2.15 Å (Ni–Si, the film's atom first); contacts within 1.17 times their covalent radii and 0.7 Å of both atoms' shortest: Ni–Si 17.9 per nm² at 2.15–2.72 Å, Ni–Pt 14.0 per nm² at 2.44–2.97 Å, Y–Si 3.9 per nm² at 2.85–3.04 Å, Y–Pt 8.6 per nm² at 2.87–3.29 Å", "structure": {"cell_A": [[-7.212, 0.0, 0.0], [-3.606, -17.795, 0.0], [0.0, 0.0, 40.32]], "symbols": "Si Pt Pt Si Si Pt Pt Si Si Pt Pt Si Si Pt Pt Si Si Pt Pt Si Si Pt Pt Si Si Pt Pt Si Si Pt Pt Si Si Pt Pt Si Si Pt Pt Si Si Pt Pt Si Si Pt Pt Si Si Pt Pt Si Si Pt Pt Si Si Pt Pt Si Si Pt Pt Si Si Pt Pt Si Si Pt Pt Si Si Pt Pt Si Si Pt Pt Si Si Pt Pt Si Si Pt Pt Si Si Pt Pt Si Si Pt Pt Si Si Pt Pt Si Si Pt Pt Si Si Pt Pt Si Si Pt Pt Si Si Pt Pt Si Si Pt Pt Si Y Ni Ni Y Ni Ni Y Ni Ni Y Ni Ni Y Ni Ni Y Ni Ni Y Ni Ni Y Ni Ni Y Ni Ni Y Ni Ni Y Ni Ni Y Ni Ni Y Ni Ni Y Ni Ni Y Ni Ni Y Ni Ni Y Ni Ni Y Ni Ni Y Ni Ni Y Ni Ni Y Ni Ni Y Ni Ni Y Ni Ni Y Ni Ni Y Ni Ni Y Ni Ni Y Ni Ni Y Ni Ni Y Ni Ni Y Ni Ni Y Ni Ni Y Ni Ni Y Ni Ni Y Ni Ni Y Ni Ni", "substrate_atoms": 120, "positions_from_the_learned_potential_A": [[-6.32, -11.35, 7.35], [-4.52, -10.05, 8.17], [-6.32, -7.65, 8.28], [-4.51, -6.39, 9.12], [-6.32, -9.4, 9.95], [-4.51, -10.75, 11.01], [-6.32, -7.11, 11.09], [-4.51, -8.46, 11.97], [-6.31, -11.37, 12.84], [-4.51, -10.04, 13.8], [-6.31, -7.75, 13.86], [-4.51, -6.42, 14.82], [-6.32, -9.33, 15.66], [-4.56, -10.7, 16.54], [-6.38, -7.07, 16.75], [-4.5, -8.41, 17.58], [-6.3, -11.4, 18.43], [-4.5, -10.1, 19.26], [-5.4, -7.07, 19.48], [-4.02, -7.05, 21.49], [-6.32, -5.42, 7.35], [-4.52, -4.12, 8.17], [-6.32, -1.72, 8.28], [-4.51, -0.46, 9.12], [-6.32, -3.46, 9.95], [-4.51, -4.82, 11.01], [-6.32, -1.18, 11.09], [-4.51, -2.52, 11.97], [-6.31, -5.44, 12.84], [-4.51, -4.11, 13.8], [-6.31, -1.82, 13.86], [-4.51, -0.49, 14.82], [-6.35, -3.46, 15.63], [-4.56, -4.77, 16.55], [-6.36, -1.14, 16.57], [-4.54, -2.47, 17.57], [-6.46, -5.2, 18.47], [-4.44, -4.14, 19.29], [-6.27, -1.94, 19.26], [-3.76, -0.16, 21.22], [-2.71, -11.35, 7.35], [-8.12, -10.05, 8.17], [-2.71, -7.65, 8.28], [-8.12, -6.39, 9.12], [-2.71, -9.4, 9.95], [-8.12, -10.75, 11.01], [-2.71, -7.11, 11.09], [-8.12, -8.46, 11.97], [-2.7, -11.37, 12.84], [-8.11, -10.04, 13.8], [-2.7, -7.75, 13.86], [-8.11, -6.42, 14.82], [-2.71, -9.4, 15.65], [-8.09, -10.71, 16.56], [-2.72, -7.06, 16.63], [-8.17, -8.46, 17.54], [-2.73, -11.63, 18.98], [-8.16, -10.11, 19.31], [-2.68, -7.82, 19.45], [-7.55, -7.83, 20.07], [-2.71, -5.42, 7.35], [-0.91, -4.12, 8.17], [-2.71, -1.72, 8.28], [-0.91, -0.46, 9.12], [-2.71, -3.46, 9.95], [-8.12, -4.82, 11.01], [-2.71, -1.18, 11.09], [-0.91, -2.52, 11.97], [-2.7, -5.44, 12.84], [-0.9, -4.11, 13.8], [-2.7, -1.82, 13.86], [-0.9, -0.49, 14.82], [-2.72, -3.46, 15.65], [-8.14, -4.77, 16.63], [-2.71, -1.15, 16.61], [-0.96, -2.52, 17.77], [-2.73, -5.61, 18.61], [-1.15, -4.16, 19.54], [-2.82, -1.78, 19.44], [-0.83, -0.6, 20.08], [-6.32, -17.28, 7.35], [-4.52, -15.98, 8.17], [-6.32, -13.58, 8.28], [-4.51, -12.32, 9.12], [-6.32, -15.33, 9.95], [-4.51, -16.69, 11.01], [-6.32, -13.04, 11.09], [-4.51, -14.39, 11.97], [-6.31, -17.3, 12.84], [-4.51, -15.98, 13.8], [-6.31, -13.68, 13.86], [-4.51, -12.35, 14.82], [-6.31, -15.31, 15.64], [-4.5, -16.62, 16.57], [-6.33, -13.03, 16.63], [-4.46, -14.36, 17.59], [-6.36, -17.38, 18.45], [-4.54, -16.14, 19.35], [-6.04, -13.64, 19.4], [-4.66, -14.17, 21.38], [-9.93, -17.28, 7.35], [-8.12, -15.98, 8.17], [-9.92, -13.58, 8.28], [-8.12, -12.32, 9.12], [-9.92, -15.33, 9.95], [-8.12, -16.69, 11.01], [-2.71, -13.04, 11.09], [-8.12, -14.39, 11.97], [-9.92, -17.3, 12.84], [-8.11, -15.98, 13.8], [-9.92, -13.68, 13.86], [-8.11, -12.35, 14.82], [-9.9, -15.24, 15.68], [-8.12, -16.61, 16.58], [-2.67, -12.95, 16.8], [-8.11, -14.31, 17.74], [-9.88, -17.4, 18.46], [-8.12, -16.11, 19.36], [-2.87, -13.96, 19.62], [-7.99, -13.88, 20.77], [-9.28, -12.56, 32.97], [-10.17, -15.24, 31.94], [-4.77, -13.42, 31.94], [-7.47, -14.34, 31.1], [-2.94, -13.42, 30.32], [-4.79, -15.24, 30.33], [-9.28, -16.11, 29.38], [-2.96, -11.66, 28.53], [-8.38, -13.44, 28.53], [-3.87, -14.33, 27.66], [-10.18, -17.0, 26.78], [-8.38, -15.22, 26.78], [-9.29, -12.59, 25.83], [-10.14, -15.22, 24.96], [-4.76, -13.48, 25.06], [-7.34, -14.16, 23.76], [-3.03, -13.46, 23.0], [-4.79, -15.25, 23.34], [-9.58, -16.14, 21.98], [-4.12, -12.01, 21.0], [-9.08, -12.05, 21.25], [-5.67, -16.12, 32.97], [-2.96, -1.0, 31.94], [-8.38, -16.98, 31.94], [-0.26, -0.1, 31.1], [-6.55, -16.98, 30.32], [-4.79, -1.01, 30.33], [-2.06, -1.88, 29.38], [-6.57, -15.22, 28.53], [-4.77, -17.0, 28.53], [-3.87, -0.1, 27.66], [-2.97, -2.77, 26.78], [-1.16, -0.99, 26.78], [-5.76, -16.07, 25.88], [-2.98, -1.02, 25.04], [-8.42, -16.99, 25.04], [-0.3, -0.15, 24.2], [-6.69, -17.03, 23.36], [-4.72, -0.97, 23.28], [-1.83, -2.32, 22.14], [-6.56, -15.52, 21.41], [-4.94, -17.21, 21.82], [-2.06, -5.44, 32.97], [-2.96, -8.12, 31.94], [-4.77, -6.31, 31.94], [-7.47, -7.22, 31.1], [-2.94, -6.31, 30.32], [-4.79, -8.12, 30.33], [-2.06, -8.99, 29.38], [-2.96, -4.55, 28.53], [-8.38, -6.32, 28.53], [-3.87, -7.21, 27.66], [-2.97, -9.88, 26.78], [-8.38, -8.1, 26.78], [-2.08, -5.42, 25.92], [-2.89, -8.12, 25.11], [-4.73, -6.34, 25.15], [-7.38, -7.06, 24.09], [-2.97, -6.39, 23.39], [-4.63, -8.1, 23.52], [-1.95, -9.14, 22.15], [-3.19, -4.79, 21.45], [-1.44, -6.39, 21.47], [-5.67, -1.88, 32.97], [-6.56, -4.56, 31.94], [-1.17, -2.75, 31.94], [-3.87, -3.66, 31.1], [-6.55, -2.75, 30.32], [-1.19, -4.57, 30.33], [-5.67, -5.44, 29.38], [-6.57, -0.99, 28.53], [-4.77, -2.76, 28.53], [-7.47, -3.66, 27.66], [-6.57, -6.33, 26.78], [-4.77, -4.55, 26.78], [-5.61, -1.9, 25.89], [-6.58, -4.55, 25.05], [-1.2, -2.79, 25.02], [-4.02, -3.83, 23.95], [-6.51, -2.79, 23.38], [-1.23, -4.65, 23.33], [-6.28, -4.85, 21.5], [-6.53, -1.09, 21.7], [-4.6, -2.5, 21.38], [-5.67, -9.0, 32.97], [-6.56, -11.68, 31.94], [-8.38, -9.86, 31.94], [-3.87, -10.78, 31.1], [-6.55, -9.86, 30.32], [-8.4, -11.68, 30.33], [-5.67, -12.55, 29.38], [-6.57, -8.11, 28.53], [-4.77, -9.88, 28.53], [-7.47, -10.77, 27.66], [-6.57, -13.44, 26.78], [-4.77, -11.66, 26.78], [-5.62, -9.03, 25.93], [-6.57, -11.65, 25.07], [-8.41, -9.85, 25.09], [-4.06, -11.04, 23.83], [-6.58, -9.71, 23.5], [-8.38, -11.56, 23.45], [-6.55, -11.29, 21.39], [-6.32, -7.91, 21.84], [-4.55, -9.49, 21.62]], "relaxed_positions_A": [[-6.32, -11.35, 7.35], [-4.52, -10.05, 8.17], [-6.32, -7.65, 8.28], [-4.51, -6.39, 9.12], [-6.32, -9.4, 9.95], [-4.51, -10.75, 11.01], [-6.32, -7.11, 11.09], [-4.51, -8.46, 11.97], [-6.31, -11.37, 12.84], [-4.51, -10.04, 13.8], [-6.31, -7.75, 13.86], [-4.51, -6.42, 14.82], [-6.32, -9.34, 15.66], [-4.55, -10.68, 16.52], [-6.35, -7.05, 16.7], [-4.47, -8.39, 17.58], [-6.32, -11.39, 18.47], [-4.5, -10.09, 19.23], [-5.47, -7.17, 19.46], [-4.07, -7.03, 21.46], [-6.32, -5.42, 7.35], [-4.52, -4.12, 8.17], [-6.32, -1.72, 8.28], [-4.51, -0.46, 9.12], [-6.32, -3.46, 9.95], [-4.51, -4.82, 11.01], [-6.32, -1.18, 11.09], [-4.51, -2.52, 11.97], [-6.31, -5.44, 12.84], [-4.51, -4.11, 13.8], [-6.31, -1.82, 13.86], [-4.51, -0.49, 14.82], [-6.35, -3.43, 15.64], [-4.55, -4.74, 16.53], [-6.36, -1.12, 16.57], [-4.53, -2.44, 17.59], [-6.45, -5.24, 18.45], [-4.47, -4.13, 19.25], [-6.31, -1.94, 19.26], [-3.7, -0.17, 21.18], [-2.71, -11.35, 7.35], [-8.12, -10.05, 8.17], [-2.71, -7.65, 8.28], [-8.12, -6.39, 9.12], [-2.71, -9.4, 9.95], [-8.12, -10.75, 11.01], [-2.71, -7.11, 11.09], [-8.12, -8.46, 11.97], [-2.7, -11.37, 12.84], [-8.11, -10.04, 13.8], [-2.7, -7.75, 13.86], [-8.11, -6.42, 14.82], [-2.71, -9.39, 15.65], [-8.09, -10.69, 16.54], [-2.7, -7.03, 16.62], [-8.15, -8.43, 17.55], [-2.78, -11.63, 18.92], [-8.21, -10.12, 19.27], [-2.74, -7.8, 19.47], [-7.59, -7.93, 20.08], [-2.71, -5.42, 7.35], [-0.91, -4.12, 8.17], [-2.71, -1.72, 8.28], [-0.91, -0.46, 9.12], [-2.71, -3.46, 9.95], [-8.12, -4.82, 11.01], [-2.71, -1.18, 11.09], [-0.91, -2.52, 11.97], [-2.7, -5.44, 12.84], [-0.9, -4.11, 13.8], [-2.7, -1.82, 13.86], [-0.9, -0.49, 14.82], [-2.72, -3.45, 15.64], [-8.13, -4.75, 16.6], [-2.71, -1.13, 16.59], [-0.96, -2.49, 17.73], [-2.75, -5.59, 18.62], [-1.13, -4.17, 19.48], [-2.8, -1.77, 19.42], [-0.83, -0.58, 20.09], [-6.32, -17.28, 7.35], [-4.52, -15.98, 8.17], [-6.32, -13.58, 8.28], [-4.51, -12.32, 9.12], [-6.32, -15.33, 9.95], [-4.51, -16.69, 11.01], [-6.32, -13.04, 11.09], [-4.51, -14.39, 11.97], [-6.31, -17.3, 12.84], [-4.51, -15.98, 13.8], [-6.31, -13.68, 13.86], [-4.51, -12.35, 14.82], [-6.33, -15.29, 15.66], [-4.51, -16.6, 16.55], [-6.33, -13.0, 16.64], [-4.48, -14.32, 17.6], [-6.35, -17.37, 18.43], [-4.53, -16.11, 19.29], [-6.15, -13.66, 19.43], [-4.63, -14.3, 21.32], [-9.93, -17.28, 7.35], [-8.12, -15.98, 8.17], [-9.92, -13.58, 8.28], [-8.12, -12.32, 9.12], [-9.92, -15.33, 9.95], [-8.12, -16.69, 11.01], [-2.71, -13.04, 11.09], [-8.12, -14.39, 11.97], [-9.92, -17.3, 12.84], [-8.11, -15.98, 13.8], [-9.92, -13.68, 13.86], [-8.11, -12.35, 14.82], [-9.91, -15.23, 15.69], [-8.13, -16.6, 16.57], [-2.68, -12.93, 16.78], [-8.11, -14.3, 17.76], [-9.85, -17.39, 18.49], [-8.08, -16.1, 19.36], [-2.83, -13.98, 19.59], [-8.08, -13.81, 20.92], [-9.26, -12.57, 32.96], [-10.15, -15.25, 31.93], [-4.76, -13.43, 31.93], [-7.46, -14.34, 31.1], [-2.93, -13.43, 30.32], [-4.78, -15.25, 30.32], [-9.26, -16.12, 29.38], [-2.95, -11.67, 28.52], [-8.36, -13.45, 28.52], [-3.85, -14.34, 27.65], [-10.16, -17.01, 26.77], [-8.36, -15.23, 26.77], [-9.29, -12.59, 25.82], [-10.12, -15.23, 24.95], [-4.74, -13.51, 25.07], [-7.37, -14.2, 23.83], [-2.98, -13.51, 22.93], [-4.77, -15.24, 23.34], [-9.52, -16.19, 21.97], [-4.23, -12.13, 20.87], [-9.21, -11.9, 21.21], [-5.65, -16.13, 32.96], [-2.94, -1.01, 31.93], [-8.36, -16.99, 31.93], [-0.24, -0.11, 31.1], [-6.53, -16.99, 30.32], [-4.78, -1.01, 30.32], [-2.05, -1.88, 29.38], [-6.55, -15.23, 28.52], [-4.75, -17.01, 28.52], [-3.85, -0.1, 27.65], [-2.95, -2.77, 26.77], [-1.15, -1.0, 26.77], [-5.75, -16.09, 25.88], [-2.97, -1.05, 25.02], [-8.39, -16.99, 25.02], [-0.3, -0.14, 24.17], [-6.66, -17.04, 23.34], [-4.68, -0.97, 23.23], [-1.83, -2.33, 22.11], [-6.63, -15.47, 21.44], [-4.93, -17.1, 21.76], [-2.05, -5.45, 32.96], [-2.94, -8.13, 31.93], [-4.76, -6.31, 31.93], [-7.46, -7.23, 31.1], [-2.93, -6.31, 30.32], [-4.78, -8.13, 30.32], [-2.05, -9.0, 29.38], [-2.95, -4.56, 28.52], [-8.36, -6.33, 28.52], [-3.85, -7.22, 27.65], [-2.95, -9.89, 26.77], [-8.36, -8.11, 26.77], [-2.08, -5.41, 25.9], [-2.86, -8.13, 25.09], [-4.71, -6.36, 25.13], [-7.36, -7.07, 24.07], [-2.94, -6.39, 23.35], [-4.59, -8.11, 23.47], [-1.99, -9.12, 22.19], [-3.16, -4.8, 21.37], [-1.43, -6.4, 21.42], [-5.65, -1.89, 32.96], [-6.55, -4.57, 31.93], [-1.15, -2.76, 31.93], [-3.85, -3.67, 31.1], [-6.53, -2.76, 30.32], [-1.17, -4.57, 30.32], [-5.65, -5.44, 29.38], [-6.55, -1.0, 28.52], [-4.75, -2.77, 28.52], [-7.46, -3.66, 27.65], [-6.56, -6.33, 26.77], [-4.75, -4.55, 26.77], [-5.58, -1.91, 25.86], [-6.57, -4.55, 25.04], [-1.18, -2.81, 25.02], [-4.02, -3.86, 23.88], [-6.51, -2.78, 23.37], [-1.2, -4.64, 23.32], [-6.3, -4.82, 21.46], [-6.53, -1.1, 21.68], [-4.6, -2.53, 21.33], [-5.65, -9.01, 32.96], [-6.55, -11.69, 31.93], [-8.36, -9.87, 31.93], [-3.85, -10.78, 31.1], [-6.53, -9.87, 30.32], [-8.38, -11.69, 30.32], [-5.65, -12.56, 29.38], [-6.55, -8.11, 28.52], [-4.75, -9.89, 28.52], [-7.46, -10.78, 27.65], [-6.56, -13.45, 26.77], [-4.75, -11.67, 26.77], [-5.57, -9.06, 25.89], [-6.57, -11.66, 25.07], [-8.39, -9.87, 25.07], [-4.09, -11.14, 23.75], [-6.55, -9.72, 23.49], [-8.37, -11.6, 23.43], [-6.61, -11.25, 21.36], [-6.32, -7.93, 21.83], [-4.57, -9.57, 21.61]], "largest_force_eV_per_A": 0.078}, "notes_on_the_results": {"warnings": ["The joined cell has rearranged, moving an atom of Si in PtSi by 2.1 Å and an atom of Y in YNi₂ by 1.9 Å, and another search could end elsewhere."]}, "run_times": ["structure search with the learned potential PET-MAD and D3 (225 atoms): 483 s on 16 vCPUs (Intel Xeon).", "r²SCAN+rVV10 relaxation of a slab in our DFT code, 5 runs (105 to 225 atoms): 209 to 1,667 s each on 16 vCPUs (AMD EPYC, Intel Xeon).", "r²SCAN+rVV10 single point of a slab in our DFT code, 2 runs (225 atoms): 390 s each on 60 vCPUs (AMD EPYC, Intel Xeon).", "r²SCAN+rVV10 single point of a slab in our DFT code, 3 runs (105 to 120 atoms): 210 to 306 s each on 16 vCPUs (AMD EPYC, Intel Xeon)."]}